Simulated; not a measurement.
{"formula": "ScTiGe", "space_group": "I4/mmm", "property": "magnetic ordering temperature, exchange couplings and magnons", "method": {"name": "r²SCAN linear response, with a classical Monte Carlo", "program": "The DFT code and UppASD 6.0.2"}, "notes": ["The spins are turned slightly, with all the electrons free to relax, and the energy is mapped on E = −Σ J e·e over pairs of unit vectors, so a positive J favours parallel spins.", "The Curie–Weiss temperature is much rougher than an ordering temperature, and can have the wrong sign where couplings compete.", "A coupling's neighbours are the number of such pairs that an atom of its first site has, on average.", "The remaining notes are on the crystal's structure and ground state.", "r²SCAN can give a metal moments that are too large, or that the real one lacks, and can choose the wrong order."], "caution": "Some of these results are doubtful; see the notes after them.", "structure": {"cell": {"a": 3.91, "c": 14.681}, "sites": [["Sc", "4e", 0, 0, 0.175], ["Ti", "4c", 0, 0.5, 0], ["Ge", "4e", 0, 0, 0.3689]], "relaxed_in": "r²SCAN", "starting_structure": "a calculated one from the Alexandria database"}, "values": {"curie_temperature_K": 273, "mean_field_temperature_K": 429, "curie_weiss_temperature_K": 424, "model_keeps_the_order": true, "magnon_bandwidth_meV": 555, "spin_wave_stiffness_meV_Å2": 302, "exchange_stiffness_pJ_per_m": 3.5, "mean_spins_with_what_they_induce_μB": {"Sc": 0.45, "Ti": 1.17}, "chief_couplings": [{"pair": "Ti–Ti", "distance_Å": 2.76, "neighbours": 4, "J_meV": 30.4}, {"pair": "Ti–Ti", "distance_Å": 3.91, "neighbours": 2, "J_meV": -18.9}, {"pair": "Ti–Ti", "distance_Å": 3.91, "neighbours": 2, "J_meV": 1.4}, {"pair": "Ti–Ti", "distance_Å": 8.29, "neighbours": 4, "J_meV": -5.1}, {"pair": "Sc–Ti", "distance_Å": 3.23, "neighbours": 4, "J_meV": 2.9}, {"pair": "Sc–Ti", "distance_Å": 5.07, "neighbours": 8, "J_meV": 2.2}, {"pair": "Sc–Ti", "distance_Å": 5.16, "neighbours": 4, "J_meV": 4.3}, {"pair": "Sc–Sc", "distance_Å": 3.53, "neighbours": 4, "J_meV": 9.8}, {"pair": "Sc–Sc", "distance_Å": 3.91, "neighbours": 4, "J_meV": 2.8}]}, "ground_state": {"method": "r²SCAN", "program": "dft", "energy_above_hull_meV_per_atom": 17, "magnetic_order": "ferromagnetic"}, "notes_on_the_results": {"notes": ["In this calculation it is a metal.", "All of one atom's couplings add up to: Sc +85.7, Ti +124 meV. The model fades them out between 12 and 24 Å, and each sum is of the faded ones, though the chief couplings are given whole.", "In the model this order is stable against every small turn, so no spiral, canting or other order lies lower.", "Moments this small change their size as they turn, which the model leaves out, so the temperatures may be wrong by a factor of two or more. Couplings that oppose this order cancel 41% of those that favour it. The Monte Carlo's figure is sensitive to errors in that share.", "The magnons are from linear spin-wave theory without anisotropy. Their stiffness is the geometric mean of three principal values that run from 250 to 430 meV Å². The higher magnons would be broadened by the electrons' spin flips. The model holds these small moments at a fixed size, so its magnons may be far off.", "The response is on a k-mesh of 1,125 points, with a smearing of 0.1 eV.", "A metal's distant couplings converge slowly. In our test on 142 metals of up to 16 atoms, by the force theorem, a k-mesh 1.5 times as fine, with the couplings faded out by 36 Å, changed the mean-field temperature by a median 1%. It changed those stiffnesses and magnon speeds that we would give as values by a median 3%, and one in ten by over 14%, and it reversed the order's stability against small turns in 9 of the metals.", "The remaining notes are on the crystal's structure and ground state.", "The crystal lies 17 meV per atom above another structure of this formula, one built by analogy with a form of LuTiGe, in space group P4/nmm."]}, "run_times": {"this_property": ["r²SCAN single point (6 atoms, 147 k-points, spin-polarised, light settings): 7 s on 4 vCPUs (AMD EPYC).", "r²SCAN single point with exchange couplings (6 atoms, 1,125 k-points, spin-polarised): 12 min on 8 vCPUs (Intel Xeon).", "UppASD, classical Heisenberg Monte Carlo temperature scan with the model's ground state and spin waves (4 spins and 4,127 couplings per cell, supercells of some thousands of spins): 6.3 min on 4 vCPUs (Intel Xeon).", "Together these used 2.0 vCPU-hours."]}}